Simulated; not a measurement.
{"formula": "CaB4O7", "space_group": "Pmn2_1", "property": "band gap", "method": {"name": "HSE06, without phonons or spin–orbit coupling, but for the values that name the coupling", "program": "dft"}, "notes": ["Coordinates of k are in the reciprocal axes of the conventional cell.", "The remaining notes are on the crystal's structure and ground state.", "A real form can lie above another if it is made at high pressure or temperature. DFT can also misrank two forms, as r²SCAN puts rutile above anatase, and hcp Co above bcc."], "caution": "The crystal's structure or ground state is in some doubt; see the notes after the results.", "structure": {"cell": {"a": 10.583, "b": 4.367, "c": 4.191}, "sites": [["Ca", "2a", 0, 0.1952, 0], ["B", "4b", 0.1205, 0.673, 0.4934], ["B", "4b", 0.2493, 0.8218, 0.0163], ["O", "2a", 0, 0.7831, 0.6033], ["O", "4b", 0.1336, 0.7229, 0.153], ["O", "4b", 0.1378, 0.3522, 0.5706], ["O", "4b", 0.2251, 0.8629, 0.6572]], "relaxed_in": "r²SCAN", "starting_structure": "a calculated one from the Materials Project"}, "values": {"band_gap_eV": 8.59, "gap_type": "indirect", "valence_top_at": "zone-boundary point k = (0.5, 0.5, 0.5)", "conduction_bottom_at": "Γ", "least_direct_gap_eV": 8.93, "least_direct_gap_at": "Γ", "band_gap_with_spin_orbit_eV": 8.59}, "ground_state": {"method": "r²SCAN", "program": "dft", "energy_above_hull_meV_per_atom": 6, "band_gap_eV": 7.11, "magnetic_order": "none"}, "notes_on_the_results": {"notes": ["Spin–orbit coupling doesn't change the gap in r²SCAN on this structure, and so is taken not to change HSE06's.", "The remaining notes are on the crystal's structure and ground state.", "The crystal lies 6 meV per atom above another structure of this formula, one from the Materials Project in space group P2_1/c."], "on_the_method": {"known_error": "In our tests on 19 crystals other than halides to which it gave over 6 eV, HSE06 missed the measured gap, mostly an edge of absorption, by 0.65 eV on average, and was usually too narrow."}}, "run_times": {"this_property": ["HSE06 single point with band energies (24 atoms, 36 k-points, bands at 2 k-points): 37 s on 16 vCPUs (AMD EPYC).", "r²SCAN+SOC single point with band energies (24 atoms, 60 k-points, with a search for the band edges): 2.1 min on 16 vCPUs (AMD EPYC).", "Together these used 44 vCPU-minutes.", "Of these, the runs added for a study of the band edges with spin–orbit coupling used 34 vCPU-minutes."]}}